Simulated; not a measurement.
{"formula": "CrMnGa", "space_group": "I4mm", "property": "magnetic moments under pressure", "method": {"name": "r²SCAN, from cells of slightly less and more volume with the shape and atoms relaxed, at 0 K", "program": "dft", "known_error": "In our tests of r²SCAN on three strongly magnetic metals, the net moment's fall with pressure was within 12% of the measured one in two of them, but three times too small in YFe₂, and in 29 crystals whose d ln m/d ln V was 1 or more, another meta-GGA found no magnetic order in half, and typically differed by a factor of two in the rest."}, "notes": ["r²SCAN can give V, Cr or Mn moments that are too large, or that the real metal lacks, and may then make it far too soft. In one test, on ten metals in which a third or more of the atoms were of those elements and had at least 1 μB, three bulk moduli were 24 to 43% below the measured ones, and the rest within 18%.", "The remaining notes are on the crystal's structure and ground state.", "r²SCAN puts the magnetic metals Cr, Fe and Co too low in energy beside many of their compounds, so one that has been made can seem unstable, most of all where that element is among its competing phases.", "r²SCAN can give a metal moments that are too large, or that the real one lacks, and can choose the wrong order.", "r²SCAN's large moments on Cr or Mn made several metals' volumes over 5% too large in our tests."], "caution": "Some of these results are doubtful; see the notes after them.", "structure": {"cell": {"a": 3.14, "c": 8.69}, "sites": [["Cr", "2a", 0, 0, 0], ["Mn", "2a", 0, 0, 0.3407], ["Ga", "2a", 0, 0, 0.6731]], "relaxed_in": "r²SCAN", "starting_structure": "a calculated one from the Alexandria database"}, "values": {"log_moment_slope_with_log_volume": 0.9, "hydrostatic_bulk_modulus_GPa": 88.9}, "ground_state": {"method": "r²SCAN", "program": "dft", "energy_above_hull_meV_per_atom": 45, "magnetic_order": "antiferromagnetic"}, "notes_on_the_results": {"notes": ["With 2% less and more volume (steps of 0.02 in ln V), and the shape and atoms relaxed, in the same magnetic order, the pressure changes by +1.86 and −1.70 GPa, which is a bulk modulus of 88.9 GPa. Each 1% of volume changes a by 0.32% and c by 0.37%.", "The integral of the spin density's size, which is 2.43 μB per atom, changes by −1.84% when squeezed and by +1.75% when stretched, so d ln m/d ln V is 0.90.", "In this method a strain lowers the structure's energy, so it is mechanically unstable, and these results are for it with its symmetry kept."]}, "run_times": {"this_property": ["r²SCAN relaxation in a fixed cell, 5 runs (6 atoms, 968 k-points, spin-polarised): from 8 s (1 step) to 13 s (3 steps) on 16 vCPUs (AMD EPYC), summing to 54 s."]}}